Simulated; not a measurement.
{"formula": "Mn5Pt6Al", "space_group": "Cmmm", "property": "magnetic ground state among collinear orders", "method": {"name": "r²SCAN", "program": "dft", "known_error": "On metals of V to Ni other than oxides and halides in our tests, it told rightly whether a magnet has a net moment or is an antiferromagnet in 82 of 96, made strong magnets' net moments 14% too large on average, and gave moments to 13 of 22 that have no magnetic order. Its competing phases and elements may have used any of our builds. Put on one zero, their energies agreed within 0.13 meV per atom in nine of ten, but about one magnetic run in fifty ended in another state."}, "notes": ["The moments are spins alone, and a site's is that within a sphere whose radius is about 0.4 of its atom's shortest bond.", "A label such as Mn1 counts that element's sites, in the structure's order.", "The values with spin–orbit coupling rest on a further run, with no atom moved and the spins started along c. All the others leave it out.", "Plain r²SCAN's moments in the antiferromagnetic metals that we tested were about right where the measured ones are large, but 1 to 2 μB too high where those are about 2 μB or less. Plain r²SCAN also gives moments, small or large, to many metals that have no magnetic order.", "r²SCAN's large moments on Mn made several metals' volumes over 5% too large in our tests."], "caution": "Some of these results are doubtful; see the notes after them.", "structure": {"cell": {"a": 4.058, "b": 12.179, "c": 7.145}, "sites": [["Mn", "2a", 0, 0, 0], ["Mn", "4i", 0, 0.3337, 0], ["Mn", "4j", 0, 0.3309, 0.5], ["Pt", "4l", 0, 0.5, 0.2597], ["Pt", "8n", 0, 0.1652, 0.2535], ["Al", "2d", 0, 0, 0.5]], "relaxed_in": "r²SCAN", "starting_structure": "a calculated one from the Alexandria database"}, "values": {"magnetic_order": "antiferromagnetic", "kind_of_order_is_decided_in_this_method": true, "net_moment_μB_per_formula_unit": 0.0, "site_moments_μB": {"Mn1": [4.07, -4.07], "Mn2": [4.06, -4.06], "Mn3": [3.99, -3.99]}, "with_spin_orbit": {"sizes_of_spin_moments_μB": {"Mn": 4.03}}, "without_it_on_the_same_k_points": {"sizes_of_spin_moments_μB": {"Mn": 4.04}}, "list_of_orders": [{"order": "the ground state's order (spins opposed in half of the Mn3–Mn3 pairs at 2.90 Å, none of the Mn2–Mn3 pairs at 3.52 Å and all of the Mn1–Mn2 pairs at 4.11 Å)", "energy_meV_per_magnetic_atom": -99}, {"order": "spins opposed in all of the Mn3–Mn3 pairs at 2.90 Å, all of the Mn2–Mn3 pairs at 3.52 Å and none of the Mn1–Mn2 pairs at 4.11 Å", "energy_meV_per_magnetic_atom": -90}, {"order": "spins opposed in all of the Mn3–Mn3 pairs at 2.90 Å, none of the Mn2–Mn3 pairs at 3.52 Å and half of the Mn1–Mn2 pairs at 4.11 Å", "energy_meV_per_magnetic_atom": -83}, {"order": "parallel spins", "energy_meV_per_magnetic_atom": 0}]}, "ground_state": {"method": "r²SCAN", "program": "dft", "energy_above_hull_meV_per_atom": 20}, "notes_on_the_results": {"notes": ["By their coarse meshes of k-points, the list's energies can be several meV off.", "Spins are opposed in half of the Mn3–Mn3 pairs at 2.83 Å and in half of the Mn1–Mn2 pairs at 2.87 Å. The spins form alternating (110) layers, 1.3 Å apart.", "This is the lowest state found from 31 collinear starts. The list's distances and energies, per Mn, are from rougher runs with fewer k-points, on the structure relaxed from parallel spins. With the two compared states relaxed and with the full k-points, this state lies 110 meV per Mn below parallel spins. The list leaves out further states, from −77 up.", "In its magnetic order, a distortion strains the crystal by up to 0.5% and shifts atoms by up to 0.02 Å, which is averaged out in the structure that is given."]}}